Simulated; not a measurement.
{"formula": "Cs2ReI6", "space_group": "Fm-3m", "property": "effective masses", "method": {"name": "r²SCAN+rVV10 without spin–orbit coupling or phonons, as the bare bands' conductivity masses, averaged over each edge's carriers at 300 K", "program": "The DFT code and BoltzTraP2 26.3.1", "known_error": "We have no test on magnets, whose masses depend strongly on the functional."}, "notes": ["The distance to the next band is the least at one k-point, among the states within 0.1 eV of the edge.", "The masses are averaged over magnetic domains.", "Spin–orbit coupling on its heavy atoms can change the masses markedly.", "The moments are held in their order, which a real crystal may have lost at 300 K. Another order, even of nearly the same energy, can halve or double a heavy mass.", "The remaining notes are on the crystal's structure and ground state.", "Without a U, the gap in r²SCAN+rVV10 of a compound with moments on an open d shell can be several times too narrow.", "With spin–orbit coupling a gap in r²SCAN+rVV10 is usually too narrow, so it needn't be nearer the real one than the gap without.", "The magnetic orders were compared without spin–orbit coupling, which is strong on Re, and can change which is lowest.", "r²SCAN+rVV10 can choose the wrong magnetic order, or give one to a crystal that really has none."], "caution": "The crystal's structure or ground state is in some doubt; see the notes after the results.", "structure": {"cell": {"a": 11.399}, "sites": [["Cs", "8c", 0.25, 0.25, 0.25], ["Re", "4a", 0, 0, 0], ["I", "24e", 0.2401, 0, 0]], "relaxed_in": "r²SCAN+rVV10", "starting_structure": "a calculated one, made by putting other elements into a structure from the Materials Project or the Crystallography Open Database and relaxing it with the learned potential PET-OMat"}, "values": {"electron_mass_mₑ": 1.3, "electron_density_of_states_mass_mₑ": 1.9, "effective_density_of_conduction_states_at_300_K_per_cm3": 6.5e+19, "distance_to_the_next_conduction_band_of_its_spin_eV": 0.17, "hole_mass_mₑ": 1.1, "hole_density_of_states_mass_mₑ": 3.0, "effective_density_of_valence_states_at_300_K_per_cm3": 1.3e+20, "distance_to_the_next_valence_band_of_its_spin_eV": 0.0}, "ground_state": {"method": "r²SCAN+rVV10", "program": "dft", "energy_above_hull_meV_per_atom": 0, "magnetic_order": "antiferromagnetic"}, "notes_on_the_results": {"notes": ["The magnetic cell is twice as large as the crystal's primitive cell. That folds the bands, so the next band can be the same one, brought from another wavevector.", "The remaining notes are on the crystal's structure and ground state.", "In its magnetic order, a distortion strains the crystal by up to 0.2%, which is averaged out in the structure that is given.", "The ground state's band edges weren't searched for again with spin–orbit coupling, so its gap with that may be too wide."]}, "run_times": {"this_property": ["r²SCAN+rVV10 single point with band energies, 6 runs (18 atoms, 64 k-points, spin-polarised): from 37 s (bands at 16 k-points) to 3.6 min (bands at 320 k-points) on 16 vCPUs, summing to 11 min.", "BoltzTraP2, band interpolation and Boltzmann transport (18 atoms, 24 bands, 366 irreducible k-points): 10 s on 4 vCPUs (AMD EPYC).", "Together these used 3.0 vCPU-hours."]}}